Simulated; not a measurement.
{"formula": "Fe2ZrI8", "space_group": "C2/m", "property": "relaxed structure and formation energy", "method": {"name": "r²SCAN+U+rVV10 (U = 2.5 eV on Fe)", "program": "our DFT code", "known_error": "On oxides and halides with a U in our tests, it missed measured formation enthalpies by 0.03 eV per atom and volumes by 2% on average. Its competing phases and elements may have used any of our builds. Put on one zero, their energies agreed within 0.13 meV per atom in nine of ten, but about one magnetic run in fifty ended in another state."}, "notes": ["A learned potential took the relaxation's first steps, and DFT finished it. No distortion of lower symmetry was looked for, except any that an order of spins or orbitals brings, so the crystal may be unstable against one.", "The values with spin–orbit coupling rest on a further run, with no atom moved and the spins started along c. All the others leave it out. In our tests on six compounds, our DFT code and VASP differed by 0.01 eV per atom on average in the coupling's effect on the formation energy.", "The hull is built from a list of measured and predicted phases of these elements, in the same method. Most of those were relaxed by a learned potential and then loosely by DFT, which in a few left the potential's cell as it was.", "The energies of the metals with a U, and of O₂, F₂ and Cl₂, each have a shift that is fitted to measured formation enthalpies.", "A label such as I1 counts that element's sites, in the structure's order.", "Its gap is called direct or indirect in the zone of the magnetic cell, which is twice as large as the crystal's primitive cell and folds its bands.", "In our tests on five chlorides and bromides, the gap in r²SCAN with a U was up to 1.5 eV too narrow.", "With spin–orbit coupling a gap in r²SCAN+U+rVV10 is usually too narrow, so it needn't be nearer the real one than the gap without.", "r²SCAN+U+rVV10 can choose the wrong magnetic order, or give one to a crystal that really has none."], "caution": "Some of these results are doubtful; see the notes after them.", "values": {"formation_energy_eV_per_atom": -0.666, "energy_above_hull_meV_per_atom": 51, "band_gap_eV": 1.77, "gap_is_direct": false, "least_direct_gap_eV": 1.81, "density_g_per_cm3": 4.71, "volume_Å3_per_atom": 39.05, "magnetic_order": "antiferromagnetic", "kind_of_order_is_decided_in_this_method": true, "net_moment_μB_per_formula_unit": 0.0, "formation_energy_with_spin_orbit_eV_per_atom": -0.65, "band_gap_with_spin_orbit_eV": 1.5, "dimensions_of_bonding": 1, "is_polar": false, "nearest_neighbours_Å": {"Fe–I": 2.63, "Zr–I": 2.8}, "neighbours": {"Fe": "4 I (1 at 2.63 and 3 at 2.65 Å) and 1 Fe at 3.18 Å [FeI₄ tetrahedron, angles 106 to 113°]", "Zr": "6 I (2 at 2.80 and 4 at 2.93 Å) [ZrI₆ octahedron, angles 87 to 93°]", "I1": "2 Fe at 2.63 and 2.65 Å (74° apart)", "I2": "1 Zr at 2.80 Å", "I3": "1 Fe at 2.65 Å and 1 Zr at 2.93 Å (Fe–I–Zr 78°)"}, "shortest_distances_of_other_pairs_Å": {"Fe–Zr": 3.54}, "lowest_mixture_of_other_formulas": [{"formula": "FeI2", "space_group": "C2/m", "share_of_atoms": 0.545, "formation_energy_eV_per_atom": -0.431, "structure_is_from": "the Materials Project"}, {"formula": "ZrI4", "space_group": "P2/c", "share_of_atoms": 0.455, "formation_energy_eV_per_atom": -1.061, "structure_is_from": "the Materials Project"}], "energy_above_that_mixture_meV_per_atom": 51}, "structure": {"cell": {"a": 13.664, "b": 8.541, "c": 10.236, "beta": 134.02}, "sites": [["Fe", "4i", 0.0135, 0, 0.6674], ["Zr", "2a", 0, 0, 0], ["I", "4i", 0.2136, 0, 0.679], ["I", "4i", 0.2794, 0, 0.3114], ["I", "8j", 0.0385, 0.2493, 0.8425]], "relaxed_in": "r²SCAN+U+rVV10 (U = 2.5 eV on Fe)", "before_relaxation": {"source": "a calculated one from the Alexandria database", "space_group": "C2/m", "cell": {"a": 10.579, "b": 12.373, "c": 9.721, "beta": 118.32}, "sites": [["Fe", "4i", 0.0078, 0, 0.6517], ["Zr", "2a", 0, 0, 0], ["I", "4i", 0.2336, 0, 0.6097], ["I", "4i", 0.3011, 0, 0.1745], ["I", "8j", 0.0149, 0.1745, 0.8019]]}}, "notes_on_the_results": {"notes": ["The crystal's relaxation moved far from the starting structure.", "Through its 4 I, Fe shares edges with 1 Fe and 1 Zr. Through its 6 I, Zr shares edges with 2 Fe.", "The strongest bonds, judged by their lengths, form chains, and the shortest contact between those is I–I at 4.09 Å.", "The formation energy is relative to Fe's fitted energy, ω-Zr (not its usual form) and solid I₂.", "Another structure of this formula, one from Alexandria in space group C2/m too but with its atoms arranged differently, lies 25 meV per atom above the crystal.", "Occupations of the d shells' natural orbitals, out of 1 for each spin, with U = 2.5 eV on Fe: Fe, majority 1.00 × 4, 0.99 and minority 0.96, 0.13, 0.12, 0.09, 0.06.", "The electrons with a U may settle in several states, and this is the lowest that a search found in this cell.", "Its band edges weren't searched for again with spin–orbit coupling, so its gap with that may be too wide."]}, "run_times": {"relaxation_and_ground_state": ["The learned potential PET-OMat, first guess at the structure, which DFT may not use (11 atoms): 9 s on 4 vCPUs (AMD EPYC).", "Our DFT code, r²SCAN+U+rVV10 single point, 9 runs (11 atoms): from 9 s (16 k-points, spin-polarised, light settings) to 94 s (3×3×3 k-mesh, spin-polarised) on 4 vCPUs, summing to 6.0 min.", "Our DFT code, r²SCAN+U+rVV10 single point, 19 runs (spin-polarised, light settings): from 8 s (22 atoms, 9 k-points) to 33 s (22 atoms, 24 k-points) on 16 vCPUs, summing to 6.0 min.", "Our DFT code, r²SCAN+U+rVV10 search for the lowest filling of the orbitals, 2 runs (spin-polarised, light settings): 49 s (22 atoms, 4 k-points) and 12 min (11 atoms, 9 k-points) on 4 vCPUs.", "Our DFT code, r²SCAN+U+rVV10 relaxation, 5 runs (spin-polarised): from 14 s (11 atoms, 3×3×3 k-mesh, 2 steps) to 60 s (11 atoms, 3×3×3 k-mesh, 13 steps) on 16 vCPUs, summing to 3.1 min.", "Our DFT code, r²SCAN+U+rVV10 single point with band energies, 3 runs (22 atoms, spin-polarised): from 35 s (9 k-points, bands at 10 k-points) to 85 s (50 k-points, bands at 39 k-points) on 16 vCPUs, summing to 3.1 min.", "Our DFT code, r²SCAN+U+rVV10+SOC single point with band energies (22 atoms, 9 k-points, bands at 10 k-points): 69 s on 16 vCPUs (Intel Xeon).", "Together these used 4.8 vCPU-hours."]}}